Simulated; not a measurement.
{"series": "The resistivity of foreign atoms on the Al site of Al", "what_changes": "the foreign element", "about": "These values are gathered from the members' own records, and the series may have further members that aren't given here. A pair of members is compared in the methods that have both. The methods disagree on it if two put it in opposite orders, each by more than any stated margin, and it's otherwise too close to tell if one is within that margin. Signs are counted likewise. A percentage is null where the mean size is within the margin. Agreement between methods doesn't show that they're right.", "quantities": [{"quantity": "the added resistivity in the dilute limit, in µΩ·cm per at.%, as a mean over directions", "methods_and_checks": ["The cold residual resistivity of a lone relaxed defect, by plane-wave PAW DFT, with no spin–orbit coupling. This method passed its lab check on elemental metals. The main method differed from the measured residual resistivities of 67 solutes and vacancies, in 12 elemental metals, by 30% on average, where our limit for passing is 35%. The 6 vacancies were off by a factor of 1.6 on average (5 too high), and the 12 solutes in cobalt by a factor of 1.6 on average (11 too low). The worst was a magnetic solute, too low by a factor of 4.9 in r²SCAN, but within a quarter in three other functionals. The main method differed from 6 less certain values, among them Ru's only two, by a factor of 2.3 on average. We found no measurement for Rh, Ir or a compound."], "members": [{"member": "H bound to a vacancy on the Al site", "r²SCAN": 2.24, "PBEsol": 1.96, "RPBE": 2.01, "LAK": 2.3}, {"member": "Li", "r²SCAN": 0.821, "PBEsol": 0.81, "RPBE": 0.82, "LAK": 0.775}, {"member": "Be", "r²SCAN": 0.174, "PBEsol": 0.17, "RPBE": 0.161, "LAK": 0.177}, {"member": "B bound to a vacancy on the Al site", "r²SCAN": 3.96, "PBEsol": 3.43, "RPBE": 3.43, "LAK": 4.1}, {"member": "N beside a vacancy on the Al site", "note": "In r²SCAN it's only metastable, since the same atoms are 0.30 eV lower as a pair: N in a hole 3.2 Å from a vacancy on the Al site.", "r²SCAN": 5.35, "PBEsol": 4.88, "RPBE": 4.81, "LAK": 5.56}, {"member": "O bound to a vacancy on the Al site", "r²SCAN": 4.3, "PBEsol": 4.0, "RPBE": 3.96, "LAK": 4.44}, {"member": "F bound to a vacancy on the Al site", "r²SCAN": 3.71, "PBEsol": 3.39, "RPBE": 3.36, "LAK": 3.82}, {"member": "Mg", "r²SCAN": 0.495, "PBEsol": 0.457, "RPBE": 0.462, "LAK": 0.474}, {"member": "Si", "r²SCAN": 0.717, "PBEsol": 0.558, "RPBE": 0.566, "LAK": 0.719}, {"member": "P", "r²SCAN": 2.44, "PBEsol": 1.95, "RPBE": 1.97, "LAK": 2.58}, {"member": "S bound to a vacancy on the Al site", "r²SCAN": 4.65, "PBEsol": 4.15, "RPBE": 4.14, "LAK": 4.92}, {"member": "Ar", "note": "Its r²SCAN energy of formation is about 0.3 eV lower than in the small cell, and so may not have converged.", "r²SCAN": 4.53, "PBEsol": 3.97, "RPBE": 3.84, "LAK": 4.77}, {"member": "Ca", "r²SCAN": 2.99, "PBEsol": 2.81, "RPBE": 2.68, "LAK": 3.01}, {"member": "Ti", "r²SCAN": 6.17, "PBEsol": 5.62, "RPBE": 5.48, "LAK": 6.36}, {"member": "V", "note": "It has a moment only in r²SCAN, and r²SCAN tends to overstate metals' moments.", "r²SCAN": 6.23, "PBEsol": 7.05, "RPBE": 6.96}, {"member": "Cr", "note": "It has a moment only in r²SCAN, PBEsol and RPBE, and r²SCAN tends to overstate metals' moments.", "r²SCAN": 4.11, "PBEsol": 5.59, "RPBE": 4.57}, {"member": "Mn", "note": "The functionals differ widely here. A magnetic defect's scattering depends on how near each puts its spin-split levels to the Fermi level, so the first one's value is no surer than the others'.", "r²SCAN": 3.68, "PBEsol": 4.84, "RPBE": 4.03}, {"member": "Fe", "note": "It has a moment only in r²SCAN, PBEsol and RPBE, and r²SCAN tends to overstate metals' moments.", "r²SCAN": 4.67, "PBEsol": 5.25, "RPBE": 4.86}, {"member": "Co", "r²SCAN": 3.9, "PBEsol": 3.56, "RPBE": 3.5, "LAK": 4.06}, {"member": "Ni", "r²SCAN": 2.11, "PBEsol": 1.87, "RPBE": 1.81, "LAK": 2.16}, {"member": "Cu", "r²SCAN": 0.852, "PBEsol": 0.726, "RPBE": 0.689, "LAK": 0.858}, {"member": "Zn", "r²SCAN": 0.269, "PBEsol": 0.221, "RPBE": 0.204, "LAK": 0.261}, {"member": "Ga", "r²SCAN": 0.245, "PBEsol": 0.208, "RPBE": 0.196, "LAK": 0.203}, {"member": "Ge", "r²SCAN": 0.939, "PBEsol": 0.746, "RPBE": 0.735, "LAK": 0.914}, {"member": "As", "r²SCAN": 2.2, "PBEsol": 1.77, "RPBE": 1.77, "LAK": 2.22}, {"member": "Se", "r²SCAN": 3.74, "PBEsol": 3.05, "RPBE": 3.05, "LAK": 3.89}, {"member": "Br", "note": "Its r²SCAN energy of formation is about 0.3 eV lower than in the small cell, and so may not have converged.", "r²SCAN": 4.87, "PBEsol": 4.08, "RPBE": 4.03, "LAK": 5.29}, {"member": "Y", "r²SCAN": 4.98, "PBEsol": 4.56, "RPBE": 4.36, "LAK": 5.03}, {"member": "Zr", "r²SCAN": 6.67, "PBEsol": 6.05, "RPBE": 5.89, "LAK": 6.88}, {"member": "Nb", "r²SCAN": 7.85, "PBEsol": 7.25, "RPBE": 7.16, "LAK": 8.29}, {"member": "Mo", "r²SCAN": 8.04, "PBEsol": 7.57, "RPBE": 7.53, "LAK": 8.46}, {"member": "Ru", "r²SCAN": 5.93, "PBEsol": 5.62, "RPBE": 5.55, "LAK": 6.11}, {"member": "Rh", "r²SCAN": 4.16, "PBEsol": 3.88, "RPBE": 3.77, "LAK": 4.23}, {"member": "Pd", "r²SCAN": 2.48, "PBEsol": 2.25, "RPBE": 2.15, "LAK": 2.47}, {"member": "Ag", "r²SCAN": 1.3, "PBEsol": 1.14, "RPBE": 1.07, "LAK": 1.26}, {"member": "Cd", "r²SCAN": 0.638, "PBEsol": 0.545, "RPBE": 0.511, "LAK": 0.608}, {"member": "In", "r²SCAN": 0.303, "PBEsol": 0.271, "RPBE": 0.25, "LAK": 0.267}, {"member": "Sn", "r²SCAN": 0.458, "PBEsol": 0.409, "RPBE": 0.398, "LAK": 0.384}, {"member": "Sb", "r²SCAN": 1.2, "PBEsol": 0.998, "RPBE": 0.994, "LAK": 1.14}, {"member": "Te", "r²SCAN": 2.4, "PBEsol": 1.97, "RPBE": 1.98, "LAK": 2.38}, {"member": "I", "note": "Its r²SCAN energy of formation is about 0.3 eV lower than in the small cell, and so may not have converged.", "r²SCAN": 3.81, "PBEsol": 3.16, "RPBE": 3.17, "LAK": 3.89}, {"member": "La", "note": "Its r²SCAN energy of formation is about 0.3 eV lower than in the small cell, and so may not have converged.", "r²SCAN": 6.32, "PBEsol": 5.55, "RPBE": 5.37, "LAK": 6.54}, {"member": "Hf", "r²SCAN": 6.09, "PBEsol": 5.49, "RPBE": 5.28, "LAK": 6.17}, {"member": "Ta", "r²SCAN": 7.5, "PBEsol": 6.85, "RPBE": 6.72, "LAK": 7.85}, {"member": "W", "r²SCAN": 7.95, "PBEsol": 7.42, "RPBE": 7.36, "LAK": 8.42}, {"member": "Re", "r²SCAN": 7.53, "PBEsol": 7.12, "RPBE": 7.09, "LAK": 7.93}, {"member": "Os", "r²SCAN": 6.41, "PBEsol": 6.07, "RPBE": 6.01, "LAK": 6.69}, {"member": "Ir", "r²SCAN": 4.85, "PBEsol": 4.53, "RPBE": 4.43, "LAK": 5.03}, {"member": "Pt", "r²SCAN": 3.2, "PBEsol": 2.91, "RPBE": 2.77, "LAK": 3.29}, {"member": "Au", "r²SCAN": 1.84, "PBEsol": 1.62, "RPBE": 1.5, "LAK": 1.87}, {"member": "Pb", "r²SCAN": 1.03, "PBEsol": 0.891, "RPBE": 0.885, "LAK": 1.02}, {"member": "Bi", "r²SCAN": 1.54, "PBEsol": 1.31, "RPBE": 1.31, "LAK": 1.57}], "agreement": {"margin": 0.1, "PBEsol against r²SCAN": {"on_each_member's_sign": {"agree": 52, "disagree": 0}, "on_each_pair's_order": {"agree": 1241, "disagree": 26, "too_close_to_tell": 59}, "mean_difference": -0.236, "mean_absolute_difference_as_percent_of_the_mean_size": 11.0, "mean_absolute_difference_in_changes_between_members_as_percent_of_their_mean_size": 14.9}, "RPBE against r²SCAN": {"on_each_member's_sign": {"agree": 52, "disagree": 0}, "on_each_pair's_order": {"agree": 1253, "disagree": 23, "too_close_to_tell": 50}, "mean_difference": -0.332, "mean_absolute_difference_as_percent_of_the_mean_size": 11.2, "mean_absolute_difference_in_changes_between_members_as_percent_of_their_mean_size": 13.2}, "LAK against r²SCAN": {"on_each_member's_sign": {"agree": 48, "disagree": 0}, "on_each_pair's_order": {"agree": 1095, "disagree": 1, "too_close_to_tell": 32}, "mean_difference": 0.114, "mean_absolute_difference_as_percent_of_the_mean_size": 3.8, "mean_absolute_difference_in_changes_between_members_as_percent_of_their_mean_size": 5.9}}}]}